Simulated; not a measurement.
{"formula": "W5NiIr6", "space_group": "Immm", "property": "optical response and colour of a metal", "method": {"name": "r²SCAN", "program": "dft", "known_error": "In our tests on 21 metals, its reflectance near 633 nm missed the measured one by 4 percentage points in the median, but by 19 to 28 in copper, TiN and AuAl₂, and in an earlier test by 38 in VN."}, "notes": ["The spectrum is that of independent particles, without local fields or spin–orbit coupling. The free electrons' damping isn't calculated, but taken as 0.1 eV. The transitions between bands are smeared by 0.1 eV, and their lifetimes, which would smooth peaks and dips, are left out.", "A reflectance is a flat surface's at normal incidence, and the colour is that of its mirror reflection in daylight. They and ε are means over polarisations. The film is free-standing and has that mean ε, and the sunlight is AM1.5G. The sphere is far smaller than the wavelength, and a value for a range is a mean over photon energy.", "The lowest plasmon is taken as the first energy at which ε₁ rises through zero with an ε₂ under 2, or under 5 if that zero is sharp."], "structure": {"cell": {"a": 3.894, "b": 7.688, "c": 11.645}, "sites": [["W", "2a", 0, 0, 0], ["W", "4i", 0, 0, 0.3341], ["W", "4j", 0.5, 0, 0.1665], ["Ni", "2d", 0.5, 0, 0.5], ["Ir", "4h", 0, 0.2452, 0.5], ["Ir", "8l", 0, 0.2506, 0.1668]], "relaxed_in": "r²SCAN", "starting_structure": "a calculated one from the Alexandria database"}, "values": {"unscreened_plasma_energy_of_free_electrons_eV": 3.98, "least_unscreened_plasma_energy_over_polarisations_eV": 3.05, "polarisation_of_plasmon_and_onset": "along a", "lowest_plasmon_eV": null, "interband_onset_eV": null, "reflectance_percent": {"450 nm": 60, "550 nm": 62, "633 nm": 63, "650 nm": 64}, "permittivity_at_633_nm": {"ε1": -0.75, "ε2": 36}, "interband_ε2": {"0.5 eV": 110, "0.75 eV": 75, "1 eV": 63, "1.25 eV": 51, "1.5 eV": 47, "2 eV": 36, "3 eV": 26, "5 eV": 14}, "plasmonic_quality_−ε1/ε2_at_633_nm": 0.02, "colour_CIELAB": {"L*": 83, "a*": 0, "b*": 2, "C*": 2}, "sunlight_absorbed_by_an_opaque_piece_percent": 35, "daylight_through_a_10_nm_film_percent": 12, "width_of_hyperbolic_range_eV": 0.0, "absorption_of_a_small_sphere_in_water_um2_per_um3": {"400 to 700 nm": 8.7, "700 to 1350 nm": 2.9}, "mean_interband_ε2_from_800_to_2500_nm": 66}, "ground_state": {"method": "r²SCAN", "program": "dft", "energy_above_hull_meV_per_atom": 71, "magnetic_order": "none"}, "notes_on_the_results": {"notes": ["The free electrons' plasma energy is 3.98 eV (4.9 along a, 3.0 along b and 3.7 along c). The plasmon is given for light polarised along a, where the crystal conducts best. That polarisation's ε₁ first rises through zero at 1.08 eV, but with an ε₂ of 51 that is too damped to count as a plasmon. That polarisation has no plasmon up to 24 eV.", "For light polarised along a, the ε₂ of the transitions between bands is already over 1 at 0.3 eV, the lowest energy that is looked at, so no onset is given.", "At 633 nm, by axis, ε is −3.1 + 34i along a, 5.5 + 35i along b and −4.7 + 40i along c. Depending on the polarisation, it reflects 63% along a, 60% along b and 66% along c, a contrast of 6 points.", "The absorption of a small sphere of it in water has no strong, clear peak between 0.5 and 5 eV, but rises to 37 μm² per μm³ by 5 eV. The sphere's plasmon needs ε₁ near −3.5 and a small ε₂.", "From 1.51 eV to 2.63 eV, ε₁ is negative for one polarisation and positive for another, and that is the widest of several such stretches. But to count as hyperbolic it has to be larger in size than ε₂ in both, and no such range is 0.05 eV wide. Within that stretch it comes nearest at 1.84 eV, where ε is −5.5 + 38i along a, 5.8 + 36i along b and −5.0 + 42i along c."]}, "run_times": {"this_property": ["r²SCAN single point with independent-particle optics (12 atoms, 400 k-points, 100-point k-mesh for the optics, 212 bands, k·p interpolation between the k-points): 7.8 min on 4 vCPUs (Intel Xeon)."]}}